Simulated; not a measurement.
{"formula": "SmCrO3", "space_group": "Pnma", "property": "sound speeds, the Debye temperature, and rough estimates of the thermal conductivity", "method": {"name": "Christoffel's equation for sound, starting from the crystal as relaxed in PBE", "program": "dft", "run_in": "PBE", "by_quantity": ["Debye temperature, longitudinal speed of sound, transverse speed of sound: PBE, from the elastic constants"], "in_general": "The elastic constants, from strained cells in the ground state's own method, give the speeds and the Debye temperature. Cahill's model gives the conductivity of a glass, and Slack's formula a rough one for the crystal, with no scattering calculated and the anharmonicity guessed from Poisson's ratio. In our test on 51 measured crystals, with r²SCAN's elastic constants, Slack's was typically off by a factor of 2.6, either way. The ground state's own program gives the stresses. Our own scripts fit the elastic constants to them, and apply the published formulas.", "caveats": ["Our PAW files hold the 4f electrons of Sm in the core, as those of a trivalent ion, so its 4f moments and levels are left out unless a method treats that shell by name."]}, "values": {"longitudinal_sound_speed_of_a_polycrystal_in_km/s": 6.45, "shear_sound_speed_of_a_polycrystal_in_km/s": 3.51, "Debye_mean_of_the_sound_speeds_in_km/s": 3.9, "highest_sound_speed_in_any_direction_in_km/s": 6.72, "lowest_sound_speed_in_any_direction_in_km/s": 2.88, "acoustic_impedance_of_a_polycrystal_in_MRayl": 46.7, "Debye_temperature_from_the_elastic_constants_in_K": 515, "least_lattice_thermal_conductivity_at_300_K_by_Cahill's_model_in_W/(m_K)": 1.22, "lattice_thermal_conductivity_at_300_K_by_Slack's_formula_in_W/(m_K)": 7.4}, "structure": {"cell": {"a": 5.577, "b": 7.677, "c": 5.362}, "sites": [["Sm", "4c", 0.0594, 0.25, 0.4854], ["Cr", "4a", 0, 0, 0], ["O", "4c", 0.4748, 0.25, 0.5908], ["O", "8d", 0.2046, 0.5475, 0.7016]], "relaxed_in": "PBE", "starting_structure": "a calculated one from the Materials Project"}, "notes_on_the_results": {"notes": ["Sound, from the elastic constants by the DFT code's PBE: in a polycrystal 6.45 km/s lengthwise and 3.51 in shear, from a bulk modulus of 182 GPa, a shear modulus of 89.1 GPa and a density of 7.24 g/cm³. Its acoustic impedance is 46.7 MRayl.", "The three waves' speeds in km/s are 6.01, 3.82 and 3.77 along a; 6.72, 3.77 and 3.39 along b; 6.30, 3.82 and 3.39 along c. Over all directions they range from 2.88 to 6.72.", "Debye temperature: 515 K, from a mean speed of 3.90 km/s, which is over the single crystal's directions and weights the slowest waves most.", "Cahill's model gives 1.22 W/(m K) at 300 K for the conductivity that its lattice would have as a glass, which is roughly the least that it could have.", "Slack's formula gives 7.4 W/(m K) at 300 K, for 20 atoms in the primitive cell and a Grüneisen parameter of 1.71, which is only guessed from Poisson's ratio, 0.29. No scattering of phonons was calculated."]}, "run_times": {"this_calculation": ["PBE relaxation in a fixed cell for the elastic constants, 7 runs (20 atoms, 90 k-points, spin-polarised): from 14 s (1 step) to 88 s (4 steps) on 16 vCPUs, summing to 5.8 min."]}}